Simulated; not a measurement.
{"formula": "Rb14Ba2O9", "space_group": "P-3", "property": "orbital make-up of the electronic states", "method": {"name": "r²SCAN+rVV10, with Löwdin's projections of the states", "program": "our DFT code", "known_error": "In our tests on 61 crystals, our DFT code and VASP agreed within 0.05 eV on a centre and 1 point on a share nine times in ten, but another choice of orbitals often changes a share by 10 to 60% of itself, and typically moves a centre by 0.1 eV, or by 0.3 for an early metal's d and 0.7 for a metal's p."}, "notes": ["Our DFT code projects the states on free atoms' orbitals, made orthogonal by Löwdin's method, and our own script averages over energy, so counts and shares are approximate.", "A shell's centre is the mean energy of the middle 80% of its filled states, over all its element's atoms, and its marks are the means around their 10% and 90% points. Its count includes its share of the bonds, so a formally empty shell has one too.", "What a shell has below the lowest energy that is counted, as in the 2s bands of N, O and F, is left out, so its count can be short.", "Energies are from the valence-band top, and states are counted down to −12 eV, or −17 for Rb 4p and Ba 5p. A shell may have gaps between its marks, so its centre is a mean and needn't be a level. Weight in a distant band can pull a mark far out, and the centre too.", "The shares of the highest filled and the lowest empty state are means over any states that are degenerate with them. Those within 0.3 eV can differ, since a flatter band nearby can outweigh that state.", "The empty d shell of Ba is projected on for the shares, and not for the counts.", "The d shell of Ba is wide enough to take in part of the neighbours' states, so its weight in the filled states can be too high.", "These states are calculated without spin–orbit coupling, which would split Ba 5p and Rb 4p.", "The remaining notes are on the crystal's structure and ground state.", "The gap in r²SCAN+rVV10 is typically 20 to 30% too narrow, by our tests."], "caution": "Some of these results are doubtful; see the notes after them.", "structure": {"cell": {"a": 8.113, "c": 11.321}, "sites": [["Rb", "2c", 0, 0, 0.257], ["Rb", "6g", 0.0461, 0.3599, 0.0918], ["Rb", "6g", 0.075, 0.694, 0.4105], ["Ba", "2d", "1/3", "2/3", 0.7387], ["O", "1a", 0, 0, 0], ["O", "2d", "1/3", "2/3", 0.9645], ["O", "6g", 0.0611, 0.7067, 0.6595]], "relaxed_in": "r²SCAN+rVV10", "starting_structure": "a calculated one from the Alexandria database"}, "values": {"filled_shells": {"Rb 4p": {"electrons_per_atom": 6.0, "centre_eV": -11.03, "lower_mark_eV": -11.7, "upper_mark_eV": -10.4}, "Ba 5p": {"electrons_per_atom": 5.9, "centre_eV": -10.84, "lower_mark_eV": -12.2, "upper_mark_eV": -10.1}, "O 2p": {"electrons_per_atom": 5.4, "centre_eV": -0.5, "lower_mark_eV": -0.9, "upper_mark_eV": -0.1}}, "shares_within_0.3_eV_of_the_valence_band_top_percent": {"O 2p": 90, "Ba 5d": 1, "the rest": 9}, "shares_within_0.3_eV_of_the_conduction_band_bottom_percent": {"O 2p": 4, "the rest": 96}, "shares_of_the_highest_filled_state_percent": {"O 2p": 92, "Ba 5d": 1, "the rest": 7}, "shares_of_the_lowest_empty_state_percent": {"O 2p": 1, "the rest": 99}}, "ground_state": {"method": "r²SCAN+rVV10", "program": "our DFT code", "energy_above_hull_meV_per_atom": 9, "magnetic_order": "none"}, "notes_on_the_results": {"notes": ["The highest energy at which Rb 4p holds most of the states is −10.24 eV, and the next band begins 9.10 eV above that. Ba 5p nowhere holds most of the states, so it has no band of its own.", "The rest of the states lies in shells that aren't named, such as most elements' outer s, or in no orbital, as between the atoms. At the conduction-band bottom it is so large that the named shells are a poor description. Most metals' empty p shells aren't projected on, so their neighbours' counts and shares take in part of that weight."]}, "run_times": {"this_property": ["Our DFT code, r²SCAN+rVV10 single point with density of states, 2 runs (25 atoms, 48 k-points, 320-point k-mesh for the density of states): 34 to 38 s each on 16 vCPUs (AMD EPYC).", "Of these, the runs added for the analysis of the shells (methods run: r²SCAN+rVV10) used 10 vCPU-minutes.", "Of these, the runs added for the analysis of the band edges (methods run: r²SCAN+rVV10) used 9.1 vCPU-minutes.", "A calculation may also rest on runs that weren't added for it."]}}